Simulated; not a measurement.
{"formula": "La2PtCu3Ga4", "space_group": "P-4m2", "property": "orbital make-up of the electronic states", "method": {"name": "r²SCAN, with Löwdin's projections of the states", "program": "our DFT code", "known_error": "In our tests on 61 crystals, our DFT code and VASP agreed within 0.05 eV on a centre and 1 point on a share nine times in ten, but another choice of orbitals often changes a share by 10 to 60% of itself, and typically moves a centre by 0.1 eV, or by 0.3 for an early metal's d and 0.7 for a metal's p."}, "notes": ["Our DFT code projects the states on free atoms' orbitals, made orthogonal by Löwdin's method, and our own script averages over energy, so counts and shares are approximate.", "A shell's centre is the mean energy of the middle 80% of its filled states, over all its element's atoms, and its marks are the means around their 10% and 90% points. Its count includes its share of the bonds, so a formally empty shell has one too.", "Energies are from the Fermi level, and states are counted down to −12 eV, or −17 for La 5d, Ga 4s and Ga 4p. A shell may have gaps between its marks, so its centre is a mean and needn't be a level. Weight in a distant band can pull a mark far out, and the centre too.", "Densities of states are of both spins, and are converged to about 5%, except beside narrow peaks and in dips. Those at the Fermi level are averaged over about 0.1 eV, so beside a steep edge they take in its tail.", "The rest of the states lies in shells that aren't named, such as most elements' outer s, or in no orbital, as between the atoms. Most metals' empty p shells aren't projected on, so their neighbours' counts and shares take in part of that weight.", "The d shell of La is wide enough to take in part of the neighbours' states, so its weight in the filled states and at the Fermi level can be too high.", "The f shell of La is empty in the free atom, so its count is mixed in from other states, and its weight in the filled states and at the Fermi level depends much on the projection.", "These states are calculated without spin–orbit coupling, which would split Pt 5d."], "values": {"filled_shells": {"La 5d": {"electrons_per_atom": 2.2, "centre_eV": -2.44, "lower_mark_eV": -6.9, "upper_mark_eV": -0.2}, "La 4f": {"electrons_per_atom": 0.2, "centre_eV": -1.82, "lower_mark_eV": -4.7, "upper_mark_eV": -0.2}, "Pt 5d": {"electrons_per_atom": 8.9, "centre_eV": -3.51, "lower_mark_eV": -5.0, "upper_mark_eV": -1.9}, "Cu 3d": {"electrons_per_atom": 9.7, "centre_eV": -3.27, "lower_mark_eV": -4.0, "upper_mark_eV": -2.5}, "Ga 4s": {"electrons_per_atom": 1.2, "centre_eV": -6.43, "lower_mark_eV": -8.6, "upper_mark_eV": -1.8}, "Ga 4p": {"electrons_per_atom": 2.3, "centre_eV": -2.64, "lower_mark_eV": -6.3, "upper_mark_eV": -0.4}}, "states_at_the_fermi_level_per_eV_per_atom": 0.6, "mean_states_per_eV_per_atom_in_ranges_from_the_fermi_level": {"−1.5 to 0 eV": 0.54, "−0.3 to 0 eV": 0.59, "0 to 0.3 eV": 0.58, "0 to 1.5 eV": 0.42}, "shares_at_the_fermi_level_percent": {"Ga 4p": 39, "La 5d": 35, "Cu 3d": 7, "Pt 5d": 7, "La 4f": 3, "Ga 4s": 3, "the rest": 7}, "states_at_the_fermi_level_per_eV_per_atom_of_its_element": {"La 5d": 1.03, "La 4f": 0.085, "Pt 5d": 0.4, "Cu 3d": 0.15, "Ga 4s": 0.041, "Ga 4p": 0.58}}, "structure": {"cell": {"a": 4.283, "c": 10.14}, "sites": [["La", "2g", 0, 0.5, 0.2517], ["Pt", "1a", 0, 0, 0], ["Cu", "1b", 0.5, 0.5, 0], ["Cu", "2g", 0, 0.5, 0.6268], ["Ga", "1c", 0.5, 0.5, 0.5], ["Ga", "1d", 0, 0, 0.5], ["Ga", "2g", 0, 0.5, 0.8697]], "relaxed_in": "r²SCAN", "starting_structure": "a calculated one from the Alexandria database"}, "ground_state": {"method": "r²SCAN", "program": "our DFT code", "energy_above_hull_meV_per_atom": 33, "magnetic_order": "none"}, "notes_on_the_results": {"notes": ["Within 1.5 eV of the Fermi level the density of states, per eV and atom and averaged over about 0.1 eV, is highest (0.63) at −0.30 eV. Within 1.5 eV of the Fermi level it is lowest (0.32) at +1.45 eV."]}, "run_times": {"this_property": ["Our DFT code, r²SCAN single point with density of states (10 atoms, 256 k-points, 1,575-point k-mesh for the density of states): 33 s on 16 vCPUs (AMD EPYC)."]}}